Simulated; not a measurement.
{"formula": "CsTi3Bi5", "space_group": "P6/mmm", "property": "the thermal expansion, the Grüneisen parameter, and the volume and bulk modulus when warm", "method": {"name": "quasi-harmonic phonons, starting from the crystal as relaxed in r²SCAN+rVV10", "program": "The DFT code; the learned potential PET-OMAD; the learned potential PET-MAD; the learned potential PET-OMat", "settings": {"functional": "r2SCAN", "axes": false}, "run_in": "r²SCAN+rVV10", "by_quantity": ["bulk modulus: r²SCAN+rVV10, Reuss's bound at 300 K", "Grüneisen parameter: r²SCAN+rVV10, quasi-harmonic to first order, at 300 K", "heat capacity: r²SCAN+rVV10, quasi-harmonic to first order, at constant pressure, with the electrons' part, if any, at 300 K", "linear thermal expansion: r²SCAN+rVV10, quasi-harmonic to first order, at 300 K; a mean over directions"], "in_general": "Phonons at a few wavevectors are calculated with the crystal pulled and pushed, after relaxing it in the chosen functional. Grüneisen's relation gives the expansion, at the volume of 0 K. Further anharmonicity and magnetic disorder are left out. For 50 simple crystals at 300 K, PBEsol and r²SCAN were typically 5–10% off measurement, and one time in ten a quarter off (Adachi, 2009; Corruccini and Gniewek, 1961; others). The DFT code gives the forces and stresses. Our own scripts take the compliance and the phonons by finite differences, and sum over the modes. Learned potentials, on structures that they relaxed, usually guide the choice of wavevectors and swelling.", "caveats": ["Here the full approximation takes each frequency as a straight line in the strain. In our test on seven cubic crystals, a fifth to a third of its rise over the first-order value came from that simplification.", "This first-order formula was chosen here over the full quasi-harmonic one because it matched measured expansions better, and this crystal may have been among those compared."]}, "values": {"mean_linear_thermal_expansion_at_300_K_by_r²SCAN+rVV10_in_10⁻⁶/K": 18.1, "mean_linear_thermal_expansion_from_300_to_1000_K_by_r²SCAN+rVV10_in_10⁻⁶/K": null, "mean_Grüneisen_parameter_at_300_K_by_r²SCAN+rVV10": 0.95, "thermal_pressure_coefficient_at_300_K_by_r²SCAN+rVV10_in_MPa/K": 1.25, "Reuss_bulk_modulus_at_300_K_by_r²SCAN+rVV10_in_GPa": "20.2 (and 23.8 at 0 K without vibrations)", "heat_capacity_at_constant_pressure_at_300_K_by_r²SCAN+rVV10_in_J/(K·mol_of_atoms)": 24.7, "volume_at_300_K_with_vibrations_by_r²SCAN+rVV10_in_Å³_per_atom": "30.75 (and 30.23 without them)", "mean_linear_thermal_expansion_at_300_K_in_the_full_quasi-harmonic_approximation_by_r²SCAN+rVV10_in_10⁻⁶/K": 21.9, "share_of_the_positive_part_of_the_expansion_at_300_K_that_modes_with_a_negative_Grüneisen_parameter_cancel_by_r²SCAN+rVV10_in_%": 0}, "structure": {"cell": {"a": 5.782, "c": 9.396}, "sites": [["Cs", "1a", 0, 0, 0], ["Ti", "3g", 0.5, 0, 0.5], ["Bi", "1b", 0, 0, 0.5], ["Bi", "4h", "1/3", "2/3", 0.2419]], "relaxed_in": "r²SCAN+rVV10", "starting_structure": "a calculated one from the Open Quantum Materials Database"}, "notes_on_the_results": {"notes": ["Thermal expansion, quasi-harmonic to first order, in the DFT code with r²SCAN+rVV10. The phonons are frozen waves at 2 special wavevectors, in supercells of up to 36 atoms, with the crystal pulled and pushed by up to 0.8%. As a check, a set that samples the zone more coarsely (2 special wavevectors, in supercells of up to 18 atoms) gives a mean coefficient of 19.5 × 10⁻⁶/K and a mean Grüneisen parameter of 1.02. Both sets were chosen from the lattice alone, since none of the learned potentials could guide the choice.", "At 300 K the mean linear coefficient is 18.1 × 10⁻⁶/K. The mean coefficient is 15.9 at 100 K, 17.7 at 200 K, 18.2 at 400 K, 18.3 at 500 K and 18.3 at 700 K. By 1000 K its mean length has changed by over 1.7%, beyond which this first-order theory isn't trusted. At face value, and if the crystal stays solid, it gives 18.2 at 1000 K, 18.1 at 1300 K and an average of 18.2 from 300 to 1000 K, which isn't counted as a result. The modes and the stiffness are kept as at 0 K, so a real crystal's coefficient usually rises further when hot.", "At 300 K the coefficient is the mean Grüneisen parameter, 0.95, times the heat capacity, 1.32 J/(K cm³), over three times the bulk modulus, 23.1 GPa by Reuss's bound, all at the volume that zero-point motion gives at 0 K. The first two multiply to the thermal pressure coefficient, by which the pressure rises at fixed volume: 1.25 MPa/K. The full quasi-harmonic approximation, which lets the crystal soften as it swells, gives 21.9 × 10⁻⁶/K, which is no surer. Here the full approximation takes each frequency as a straight line in the strain. In our test on seven cubic crystals, a fifth to a third of its rise over the first-order value came from that simplification.", "The lowest third of the modes, at 48 cm⁻¹ on average and with 66% of their kinetic energy on Bi, have a Grüneisen parameter of 1.61, and add 10.5 × 10⁻⁶/K to the mean coefficient. For the middle third (86 cm⁻¹, 94% on Bi) those are 0.74 and 4.8, and for the highest (228 cm⁻¹, 94% on Ti) 0.50 and 2.9. In the coarser set of wavevectors the parameters differ from these by up to 0.18, and the frequencies by up to 1%. The electrons add −0.1 × 10⁻⁶/K to the mean coefficient. No mode at these wavevectors has a negative Grüneisen parameter.", "Zero-point motion changes the static crystal's volume by +0.34%, and warming to 300 K by a further +1.37%, which makes 30.75 Å³ per atom. That takes the bulk modulus from the static crystal's 23.8 GPa to 20.2. The heat capacity at 300 K is 24.3 J/(K·mol of atoms) at constant volume, and 24.7 at constant pressure. Of each, 0.3 is the electrons'.", "The calculated modes' frequencies follow, in cm⁻¹ at the volume of 0 K, with each one's Grüneisen parameter under an even pressure in brackets. At q = (1/4, 0, 1/4), which stands for 50.0% of the zone: 21 (2.13), 29 (1.07), 37 (1.83), 45 (2.15), 49 (2.98), 54 (1.75), 56 (2.21), 61 (0.53), 66 (1.22), 74 (0.80), 75 (0.88), 77 (0.67), 79 (0.88), 87 (0.84), 89 (0.69), 95 (0.41), 97 (0.51), 100 (0.49), 156 (0.68), 174 (0.62), 229 (0.58), 230 (0.39), 234 (0.57), 252 (0.67), 253 (0.40), 255 (0.31), 257 (0.32). At q = (1/4, 1/4, 1/4), which stands for 50.0% of the zone: 35 (1.19), 40 (1.29), 42 (2.06), 46 (1.82), 47 (2.72), 51 (1.46), 53 (0.71), 64 (0.87), 68 (0.93), 73 (1.03), 75 (0.96), 78 (0.91), 80 (1.23), 85 (0.82), 91 (0.73), 94 (0.48), 96 (0.50), 108 (0.51), 158 (0.74), 209 (0.55), 228 (0.49), 234 (0.52), 235 (0.37), 240 (0.59), 248 (0.33), 251 (0.47), 255 (0.30). Here q is in the reciprocal axes of the conventional cell.", "In DFT the crystal is stable at the wavevectors that were calculated, at the volume that it has at rest. The electrons are smeared by 0.25 eV, which can hide an instability that comes from states near the Fermi level. But in the learned potentials PET-OMAD, PET-MAD and PET-OMat, which relax the structure in place of DFT, the crystal has modes that are very soft or change very steeply with strain. If it has a very soft mode after all, DFT's wavevectors miss what that adds. Left out are defects, melting and other changes of phase, and any anharmonicity beyond the modes' shift with strain."]}, "run_times": {"this_calculation": ["The learned potential PET-OMAD, relaxation, and quasi-harmonic phonons in supercells (9-atom unit cell): 58 s on 4 vCPUs (Intel Xeon).", "The learned potential PET-MAD, relaxation, and quasi-harmonic phonons in supercells (9-atom unit cell): 77 s on 4 vCPUs (Intel Xeon).", "The learned potential PET-OMat, relaxation, and quasi-harmonic phonons in supercells (9-atom unit cell): 55 s on 4 vCPUs (Intel Xeon).", "r²SCAN+rVV10 single point, 10 runs (9 atoms, 320 k-points): 43 to 51 s each on 4 vCPUs (Intel Xeon), summing to 7.7 min.", "r²SCAN+rVV10 single point, 50 runs: from 20 s (18 atoms, 54 k-points) to 6.4 min (36 atoms, 30 k-points) on 16 vCPUs, summing to 1.9 h.", "Together these used 31 vCPU-hours."]}}